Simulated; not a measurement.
{"formula": "Ti4AuInN2", "space_group": "P-6m2", "property": "plasma frequency and Fermi velocity", "method": {"name": "r²SCAN", "program": "The DFT code and BoltzTraP2 26.3.1", "known_error": "In our tests on 28 metals, its plasma frequencies missed the measured ones by 13% in the median and were mostly too high, most of all in the magnets Fe and FeSn, at 1.7 and 2.6 times the measured."}, "notes": ["BoltzTraP2 interpolated the bands from 144 irreducible k-points. The sums over the Fermi surface are at 300 K, without spin–orbit coupling. The plasma frequency is Drude's, unscreened. All electrons are taken to have one mean free path λ, which isn't calculated. Correlations that make electrons heavier are left out."], "structure": {"cell": {"a": 3.057, "c": 13.673}, "sites": [["Ti", "2g", 0, 0, 0.3251], ["Ti", "2h", "1/3", "2/3", 0.1627], ["Au", "1a", 0, 0, 0], ["In", "1d", "1/3", "2/3", 0.5], ["N", "2i", "2/3", "1/3", 0.244]], "relaxed_in": "r²SCAN", "starting_structure": "a calculated one from the Open Quantum Materials Database"}, "values": {"plasma_frequency_eV": 3.25, "rms_fermi_velocity_1e5_m_per_s": 3.25, "resistivity_times_mean_free_path_1e-16_ohm_m2": 16.6, "lowest_plasma_frequency_eV": 2.56, "highest_plasma_frequency_eV": 3.55, "resistivity_times_mean_free_path_along_best_axis_1e-16_ohm_m2": 13.4, "resistivity_times_mean_free_path_along_worst_axis_1e-16_ohm_m2": 31.2}, "ground_state": {"method": "r²SCAN", "program": "dft", "energy_above_hull_meV_per_atom": 18, "magnetic_order": "none"}, "notes_on_the_results": {"notes": ["The plasma frequency is 3.55 eV in the ab plane and 2.56 along c, with a root mean square of 3.25. On their own k-mesh, these sums have 0.53 states per eV and atom at the Fermi level.", "The resistivity times λ is 13.4 × 10⁻¹⁶ Ω m² in the ab plane and 31.2 along c, with a harmonic mean of 16.6."]}, "run_times": {"this_property": ["r²SCAN single point with band energies, 2 runs (8 atoms, 507 k-points): 19 s (bands at 81 k-points) and 22 s (bands at 144 k-points) on 4 vCPUs (AMD EPYC).", "r²SCAN single point with band energies (8 atoms, 507 k-points, bands at 320 k-points): 15 s on 16 vCPUs (AMD EPYC).", "BoltzTraP2, band interpolation and Boltzmann transport, 2 runs (8 atoms, 6 bands): 5 s (81 irreducible k-points) and 5 s (144 irreducible k-points) on 4 vCPUs (AMD EPYC).", "Together these used 7.4 vCPU-minutes."]}}